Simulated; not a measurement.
{"property": "hyperfine couplings of a paramagnetic defect, as ESR and ENDOR would see them", "host": "β-Si₃N₄", "formula": "Si3N4", "defect": "Hf on a site of Si next to Hf on a site of Si", "symbol": "Hf_Si–Hf_Si", "charge": -1, "spin_S": "1/2", "method": "Every coupling is calculated by DFT, and not measured, in the plane-wave PAW program VASP 6.6.1 (a patched build), with the tensors as in Szász, Hornos, Marsman and Gali (Phys. Rev. B 88, 075202). Each is under its method's name: the screened hybrid HSE06; DD-PBE0, an unscreened hybrid with a share of 1/ε∞ = 0.248 of exact exchange (with ε∞ from r²SCAN in our DFT code); the meta-GGA r²SCAN; or the GGA PBEsol. With less exact exchange a trapped carrier tends to spread further. The cell has 168 sites, on r²SCAN's lattice from our DFT code, with the Γ point alone, a cutoff of 400 eV and the PAW files Hf_sv, N and Si_GW. The starting structure and the spin came from an earlier search over sites, shapes and spins, in r²SCAN and HSE06 in our DFT code. HSE06 relaxed it at that spin, aiming at forces under 0.05 eV/Å. Each method was then made self-consistent at that one structure and spin, from HSE06's orbitals. The contact term includes VASP's perturbative term for the core's polarisation at N, which VASP finds with a GGA's potential in every method. It leaves out the frozen core's polarisation at Hf and Si. No quadrupole coupling is given for Hf, as the field gradient there depends too much on the PAW file or on spin–orbit coupling. The calculation is scalar-relativistic, with no spin–orbit coupling, and so has no g shift and no orbital term. It has no vibrations either. Nuclear spins, moments and abundances are from EasySpin's table, after Stone (IAEA INDC(NDS)-0658 and 0650).", "lab_check": "Couplings of a host's own d metal, or of a guest like it, with spin in its d shell are hardly checked, and may be as poor as those of other transition metals. For transition-metal guests' own nuclei, the method missed its check against 28 measured couplings: HSE06's median error in a coupling's size was 39%, with 8 within 30%. DD-PBE0's was 39%, r²SCAN's 51% and PBEsol's 48%. Even the 16 d³ and d⁵ ions of V to Fe, which have little orbital moment, were all too small in size in HSE06, by 30 to 57%. The 5 d⁷ and d⁸ ions of Co, Ni and Cu, whose orbital term is left out, were all too large, by 15 to 216%. For nuclei other than transition-metal guests' own, the method passed its check against 73 measured couplings of 45 centres: HSE06's median error in a coupling's size was 7%, with 65 within 30%. DD-PBE0's was 7%, r²SCAN's 10% and PBEsol's 19%. HSE06's median error in 16 measured quadrupole couplings' sizes was 8%, and 58 of 71 centres had the point group of their source's model. Signs weren't checked, and many of the measured values were read from abstracts or from others' tables. Another 8 measured centres have no finished calculation.", "known_error": "In tests in HSE06 on a few centres, the largest coupling of the atom with the most spin changed by up to 7% in a cell twice as large (5 centres, in SiC, AlN, Si₃N₄ and HfO₂), by up to 3% with a higher cutoff and finer grids (9 centres), and by under 1% when relaxed further (10). In the first two of those tests, weaker couplings changed by up to 11% and 6%. All of those were at the Γ point. For five more centres in smaller cells of InGaZnO₄, In₂O₃ and ZnO, three of them at a mean-value point, the higher cutoff and finer grids changed none by over 4%. In narrower gaps the spin reaches further, and the errors are larger: for Se⁺ in Si, in PBEsol, 512 sites on a mesh changed the nearest Si's coupling by about 20%, and a weaker one by over a factor of two. Each PAW file was tested on a few small radicals or free ions, against all-electron X2C in PySCF in the same functional, with the coupling's operator by our own code. Each isotope below has VASP's error in a for the worst test with s-like spin, and for the worst with pure p or d spin, whose a comes from polarisation alone, where there was such a test. Those errors are percentages of the all-electron HSE06 value, and a positive one lies on the side away from zero. With p or d spin, much of r²SCAN's and PBEsol's difference from HSE06 in a is this error in the core's treatment, so b and the atoms' spins compare the functionals more fairly. The field gradients weren't tested in that way. Quadrupole couplings of B, Zn, Ga, Ge and In may be somewhat off. Searching 61 defects again, with three times the random moves, found a lower state at 7 of their 183 stable charges (4%).", "definitions": "Couplings are for H = S·A·I, with the state's whole spin S, and include the sign of the isotope's magnetic moment. The isotropic part a is the contact term. The axial part b is half of the dipolar principal value of largest size, so an axial tensor has a + 2b along its axis and a − b across it. At g = 2, 28.0 MHz splits a line by 1 mT. Vzz is the electric field gradient's principal value of largest size, and η is |Vxx − Vyy|/|Vzz|. In the methods other than HSE06, b and Vzz are from the principal values whose axes lie nearest to HSE06's. An atom's spin is the net spin, in electrons, of all the space that is nearer to it than to any other atom, so a vacancy's is shared among its neighbours. The parts by angular momentum are those within its PAW sphere, which misses much of a diffuse orbital and can take in some of a neighbour's. Places are in Å from the defect's middle. They and the axes are in the Cartesian frame of the primitive cell below. A small v is a vacancy.", "notes": ["Spin lies in the d shell of Hf. Except in high-spin d⁵ and octahedral d³, the missing orbital term can change its couplings by up to a factor of three, or even their sign."], "structure_in_HSE06": {"in_words": "One Hf lies on a 4-fold site of Si, with 5 N at 1.97 to 2.75 Å. One Hf lies on a 4-fold site of Si, with 5 N at 1.98 to 2.79 Å. Those two atoms are 3.04 Å apart.", "atoms_as_element_x_y_z_spin": ["Hf 1.06 0.84 -0.70 0.25", "Hf -1.06 -0.84 0.70 0.32", "N -0.50 -0.28 -1.12 0.06", "N 2.50 -0.53 -0.77 0.01", "N 0.90 1.86 1.04 0.06", "N -0.38 -0.27 2.51 0.04", "N -1.57 -2.79 0.68 0.01", "N 0.89 1.80 -2.49 0.02", "N -2.97 -0.07 0.69 0.01"]}, "spin_on_all_atoms_by_element": {"HSE06": {"Hf": 0.57, "N": 0.29, "Si": 0.14}, "DD-PBE0": {"Hf": 0.57, "N": 0.29, "Si": 0.14}, "r²SCAN": {"Hf": 0.56, "N": 0.3, "Si": 0.14}, "PBEsol": {"Hf": 0.53, "N": 0.31, "Si": 0.16}}, "isotopes": {"¹⁷⁷Hf": {"I": "7/2", "γ/2π_MHz/T": 1.728, "Q_barn": 3.37, "natural_abundance_percent": 18.6, "tests_on_radicals": {"with pure d spin": "none", "with s-like spin": {"all_electron_a_in_HSE06_MHz": 511, "VASP's_error_percent": {"HSE06": 10, "r²SCAN": 10, "PBEsol": 12}}, "VASP's_error_in_b_in_HSE06_percent": -7}}, "²⁹Si": {"I": "1/2", "γ/2π_MHz/T": -8.465, "natural_abundance_percent": 4.6832, "tests_on_radicals": {"with s-like spin": {"all_electron_a_in_HSE06_MHz": -416, "VASP's_error_percent": {"HSE06": 1, "r²SCAN": -5, "PBEsol": 2}}, "with pure p spin": {"all_electron_a_in_HSE06_MHz": -145, "VASP's_error_percent": {"HSE06": 3, "r²SCAN": -15, "PBEsol": 8}}, "VASP's_error_in_b_in_HSE06_percent": -1}}, "¹⁴N": {"I": "1", "γ/2π_MHz/T": 3.078, "Q_barn": 0.02044, "natural_abundance_percent": 99.632, "tests_on_radicals": {"with s-like spin": {"all_electron_a_in_HSE06_MHz": 127, "VASP's_error_percent": {"HSE06": 2, "r²SCAN": 13, "PBEsol": 5}}, "with pure p spin": {"all_electron_a_in_HSE06_MHz": 26.2, "VASP's_error_percent": {"HSE06": 6, "r²SCAN": 67, "PBEsol": 22}}, "VASP's_error_in_b_in_HSE06_percent": 3}}}, "about_the_shells": "No symmetry was imposed on the runs. The approximate point group has those of the crystal's operations that keep the nearby atoms within 0.07 Å (0.2 Å in a flexible network, if its bonds match), and the main spins and their couplings within 15%, in HSE06 or on a mesh if one was run. Spins and tensors are averaged over it, since the supercell and its k-point often have less symmetry than the defect. Where they split like nuclei by more than that, the group found is too low. A shell is the nuclei of one element that lie about as far from the defect's middle and whose principal values match within about 5% of the largest, by symmetry or by chance. Its values are their mean, and its place, neighbours and axis are those of one of them. Only the defect's own atoms, those with the most spin and the most strongly coupled are given, and none that lies nearly as close to the defect's image in the next cell. The values are for one frozen structure, whose spin can be gathered on fewer atoms than ESR finds. A real centre that hops or tunnels between like distortions shows their average, and one on another of the host's sites may differ.", "approximate_point_group": "C1", "shells": [{"nucleus": "¹⁷⁷Hf", "count": 2, "role": "the defect's own and the one with the most spin in HSE06", "place_Å": "-1.06 -0.84 0.69", "neighbours": "5 N at 1.98 to 2.79 Å", "spin_on_each_atom": {"HSE06": 0.285, "DD-PBE0": 0.284, "r²SCAN": 0.279, "PBEsol": 0.266}, "spin_in_its_sphere_in_HSE06": {"s": 0.003, "p": 0.009, "d": 0.192}, "isotropic_a_MHz": {"HSE06": 36.8, "DD-PBE0": 37.4, "r²SCAN": 38.3}, "axial_b_MHz": {"HSE06": 16.3, "DD-PBE0": 16.5, "r²SCAN": 15.2, "PBEsol": 16.0}, "principal_values_in_HSE06_MHz": [69.4, 24.7, 16.2], "axis_of_b_in_HSE06": "0.83 0.55 0.06"}, {"nucleus": "²⁹Si", "count": 1, "place_Å": "-1.37 -0.84 -2.38", "from_the_nearest_atom_with_the_most_spin_Å": 3.1, "neighbours": "4 N at 1.64 to 1.74 Å", "spin_on_each_atom": {"HSE06": 0.014, "DD-PBE0": 0.014, "r²SCAN": 0.015, "PBEsol": 0.015}, "spin_in_its_sphere_in_HSE06": {"s": 0.007, "p": 0.008, "d": 0.001}, "isotropic_a_MHz": {"HSE06": -62.3, "DD-PBE0": -62.3, "r²SCAN": -63.9, "PBEsol": -65.1}, "axial_b_MHz": {"HSE06": -3.19, "DD-PBE0": -3.2, "r²SCAN": -3.23, "PBEsol": -3.09}, "principal_values_in_HSE06_MHz": [-68.7, -59.2, -59.1], "axis_of_b_in_HSE06": "0.55 0.46 0.69"}, {"nucleus": "²⁹Si", "count": 1, "place_Å": "-1.33 -0.82 3.75", "from_the_nearest_atom_with_the_most_spin_Å": 3.06, "neighbours": "4 N at 1.66 to 1.74 Å", "spin_on_each_atom": {"HSE06": 0.01, "DD-PBE0": 0.01, "r²SCAN": 0.011, "PBEsol": 0.011}, "spin_in_its_sphere_in_HSE06": {"s": 0.005, "p": 0.006, "d": 0.001}, "isotropic_a_MHz": {"HSE06": -45.1, "DD-PBE0": -45.1, "r²SCAN": -48.0, "PBEsol": -49.4}, "axial_b_MHz": {"HSE06": -2.32, "DD-PBE0": -2.33, "r²SCAN": -2.41, "PBEsol": -2.31}, "principal_values_in_HSE06_MHz": [-49.7, -42.8, -42.7], "axis_of_b_in_HSE06": "-0.51 -0.40 0.76"}, {"nucleus": "²⁹Si", "count": 1, "place_Å": "0.68 3.50 0.80", "from_the_nearest_atom_with_the_most_spin_Å": 3.07, "neighbours": "4 N at 1.67 to 1.77 Å", "spin_on_each_atom": {"HSE06": 0.009, "DD-PBE0": 0.009, "r²SCAN": 0.009, "PBEsol": 0.009}, "spin_in_its_sphere_in_HSE06": {"s": 0.002, "p": 0.004, "d": 0.002}, "isotropic_a_MHz": {"HSE06": -19.5, "DD-PBE0": -19.5, "r²SCAN": -21.0, "PBEsol": -19.6}, "axial_b_MHz": {"HSE06": -1.82, "DD-PBE0": -1.83, "r²SCAN": -1.9, "PBEsol": -1.77}, "principal_values_in_HSE06_MHz": [-23.1, -17.8, -17.5], "axis_of_b_in_HSE06": "-0.46 0.88 -0.10"}, {"nucleus": "²⁹Si", "count": 1, "place_Å": "-0.16 -3.69 0.70", "from_the_nearest_atom_with_the_most_spin_Å": 2.99, "neighbours": "4 N at 1.67 to 1.76 Å", "spin_on_each_atom": {"HSE06": 0.007, "DD-PBE0": 0.007, "r²SCAN": 0.007, "PBEsol": 0.009}, "spin_in_its_sphere_in_HSE06": {"s": 0.001, "p": 0.001, "d": 0.003}, "isotropic_a_MHz": {"HSE06": -11.3, "DD-PBE0": -11.2, "r²SCAN": -12.2, "PBEsol": -15.3}, "axial_b_MHz": {"HSE06": -0.4, "DD-PBE0": -0.4, "r²SCAN": -0.44, "PBEsol": -0.48}, "principal_values_in_HSE06_MHz": [-12.1, -11.1, -10.7], "axis_of_b_in_HSE06": "0.79 0.61 0.00"}, {"nucleus": "¹⁴N", "count": 1, "place_Å": "0.90 1.86 1.04", "from_the_nearest_atom_with_the_most_spin_Å": 2.02, "neighbours": "2 Si at 1.67 to 1.68 Å and 1 Hf at 2.02 Å", "spin_on_each_atom": {"HSE06": 0.058, "DD-PBE0": 0.058, "r²SCAN": 0.058, "PBEsol": 0.056}, "spin_in_its_sphere_in_HSE06": {"s": 0.003, "p": 0.017}, "isotropic_a_MHz": {"HSE06": 8.14, "DD-PBE0": 8.21, "r²SCAN": 10.4, "PBEsol": 7.39}, "core's_part_of_a_in_HSE06_MHz": -1.3, "axial_b_MHz": {"HSE06": 1.89, "DD-PBE0": 1.9, "r²SCAN": 1.95, "PBEsol": 1.72}, "principal_values_in_HSE06_MHz": [11.9, 6.32, 6.18], "axis_of_b_in_HSE06": "0.73 0.66 -0.19", "quadrupole_coupling_eQVzz/h_MHz": {"HSE06": 1.44, "DD-PBE0": 1.45, "r²SCAN": 1.4, "PBEsol": 1.33}, "η_in_HSE06": 0.46}, {"nucleus": "²⁹Si", "count": 1, "place_Å": "0.93 0.76 2.30", "from_the_nearest_atom_with_the_most_spin_Å": 3.0, "neighbours": "4 N at 1.68 to 1.75 Å", "spin_on_each_atom": {"HSE06": 0.072, "DD-PBE0": 0.073, "r²SCAN": 0.071, "PBEsol": 0.072}, "spin_in_its_sphere_in_HSE06": {"p": 0.006, "d": 0.013}, "isotropic_a_MHz": {"HSE06": -2.77, "DD-PBE0": -2.67, "r²SCAN": -2.59, "PBEsol": -6.18}, "axial_b_MHz": {"HSE06": -2.97, "DD-PBE0": -2.97, "r²SCAN": -2.98, "PBEsol": -3.38}, "principal_values_in_HSE06_MHz": [-8.71, 0.38, 0.01], "axis_of_b_in_HSE06": "-0.13 0.42 0.90"}, {"nucleus": "²⁹Si", "count": 1, "place_Å": "-3.17 -3.30 0.67", "from_the_nearest_atom_with_the_most_spin_Å": 3.24, "neighbours": "4 N at 1.68 to 1.74 Å", "spin_on_each_atom": {"HSE06": 0.001, "DD-PBE0": 0.001, "r²SCAN": 0.001, "PBEsol": 0.002}, "spin_in_its_sphere_in_HSE06": {"s": 0.001, "p": 0.001}, "isotropic_a_MHz": {"HSE06": -6.39, "DD-PBE0": -6.33, "r²SCAN": -6.93, "PBEsol": -8.09}, "axial_b_MHz": {"HSE06": -0.55, "DD-PBE0": -0.55, "r²SCAN": -0.57, "PBEsol": -0.61}, "principal_values_in_HSE06_MHz": [-7.49, -5.87, -5.82], "axis_of_b_in_HSE06": "0.79 0.61 0.03"}], "agreement_between_methods": {"about": "Each is against HSE06. The overlap is 1 − Σ|s − s′|/Σ(|s| + |s′|) over all atoms, and is 1 where their spins are the same. The counts and the mean are over the shells above that have a principal value of 5 MHz or more in HSE06, and the mean is of the changes' sizes, in the principal value whose axis lies nearest to that of HSE06's largest. DD-PBE0 has nearly HSE06's share of exact exchange in this host, so their agreement is little test.", "DD-PBE0": {"overlap_of_the_atoms'_spins": 1.0, "shells_with_the_same_sign_of_a": "8 of 8", "same_strongest_shell": true, "mean_change_in_the_largest_principal_value_percent": 1}, "r²SCAN": {"overlap_of_the_atoms'_spins": 0.99, "shells_with_the_same_sign_of_a": "8 of 8", "same_strongest_shell": false, "mean_change_in_the_largest_principal_value_percent": 7}, "PBEsol": {"overlap_of_the_atoms'_spins": 0.96, "shells_with_the_same_sign_of_a": "8 of 8", "same_strongest_shell": false, "mean_change_in_the_largest_principal_value_percent": 16}}, "host_crystal": {"space_group": "P6_3/m", "primitive_cell_Å": ["0.0000 0.0000 -2.9061", "3.8027 -6.5865 0.0000", "-7.6055 0.0000 0.0000"], "supercell_matrix": [[0, 2, 1], [0, 1, -1], [-4, -1, 0]], "nearest_image_Å": 13.2}, "run_times": ["a rough start in PBEsol or PBEsol+U, an HSE06 relaxation, and the couplings in HSE06 and then in the three other methods, in VASP (168 atoms): 5,358 s on 16 vCPUs (AMD EPYC)."]}